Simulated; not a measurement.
{"film": "amorphous In–Ga–Zn oxide (In:Ga:Zn = 4:1:1)", "defect": "one added H", "method": "Plane-wave PAW DFT in VASP 6.6.1, with the potentials In_d, Ga_d_GW, Zn, O and H, at 450 eV, in a periodic amorphous cell of about 72 metal atoms, made self-consistent at the one k-point (¼, ¼, ¼). Each run begins with a rough one in PBEsol, which in a charged cell gives a BRMIX warning, as it starts from neutral atoms. Every run is a single point at a structure that r²SCAN relaxed in our DFT code, in a cell that a learned potential had quenched. A defect's structure is a minimum from a search about one site. It needn't be the lowest there, nor its charge the stable one. The cell has one defect for about 100 O, and a uniform background cancels any charge. Its O are matched to the perfect film's by the least movement, which also names any vacant site, and a distance from the defect is from the nearest of that site and its H. r²SCAN and LAK are meta-GGAs, and HSE06 is a screened hybrid. A quadrupole coupling, as NMR sees it, is C_Q = eQV_zz/h, where V_zz is the largest principal value in size of the electric field gradient at the nucleus, with the atoms at rest and no spin. η is that tensor's asymmetry, from 0 to 1, and near 1 the sign of C_Q means little. Q is 2.85783 for ²H, −25.58 for ¹⁷O, 772 for ¹¹⁵In, 107 for ⁷¹Ga and 122 for ⁶⁷Zn, in mb (Pyykkö, Mol. Phys. 116, 1328, 2018), the last good to 8%. The cores are frozen, so their polarisation is left out. The atoms described are any H, any hydroxyl's O, the nearest metal to any H on metal and, where electrons are trapped, the nearby metal or pair of metals whose spheres gain most s electrons in r²SCAN. Beside an H, those must also match the metals that hold the electrons in our DFT code. If that leaves no O or no metal, the most changed one is added, which is that within 4 Å whose 1s level the defect moves most, up or down. In, Ga and Zn count as bonded to O within 2.65, 2.35 and 2.5 Å, and to H within 2.45, 2.2 and 2.25, and H to O within 1.3.", "film's_making": "The film is modelled by 7 cubic, periodic and stoichiometric cells of 174 atoms, with no surface and no hydrogen of their own. A learned potential cooled each from a melt, at 10 K/ps from 1,900 to 700 K, at no pressure. 1 more of this film's cells was dropped for beginning to crystallise. r²SCAN relaxed the cells to zero pressure, though a cube keeps a shear stress of about 1 GPa, and aged them: it put a vacancy (neutral, and +2) or a proton at each O, or a hydride beside each metal atom, relaxed, undid that and relaxed again, and kept any form that was over 0.04 eV lower with no O–O or metal–metal bond. A wider search can still find lower ones. A sputtered or ALD film isn't made so, and its structure may differ.", "known_errors": "Against PySCF's r²SCAN with all electrons in 11 small molecules, the gradients at In, Ga and Zn were on average 10 to 12% too small with the usual potentials, and 2 to 4% with semicore ones, which free the next s and p shells. With either they were about 4% too small at O, and 3% too large at H. In four cells of amorphous InGaZnO₄, semicore potentials raised In's by 10%, Ga's by 9% and Zn's by 4%. No value here is corrected for that. In five defects' cells with the usual potentials, a cutoff of 600 eV or four k-points moved an element's in r²SCAN by under 1% on average. No larger cell was tried, and no second code has repeated a film.", "lab_check": "Against seven measured couplings of Zn, Ga and O in crystalline oxides and hydroxides, r²SCAN's median miss was 20%, which misses our bar of 15%, LAK's 20% and HSE06's 18%. r²SCAN's were 20 to 26% too small at three Ga, 43% at the one Zn, and up to 17% too large at three O. With semicore potentials, which we tried afterwards, its median miss was 18%. We found none at In or H, or in a film.", "series": "Quadrupole couplings: added H atoms in amorphous In–Ga–Zn oxide (In:Ga:Zn = 4:1:1)", "cell": {"name": "cell 2, site 136", "atoms_with_no_defect": "In48 Ga12 Zn12 O102", "side_Å": 13.23, "film's_density_g/cm³": 6.37}, "charge": "+1", "hydrogen_is": "a hydroxyl", "atoms_within_4_Å_of_the_defect_or_described_below,_by_their_numbers_in_this_cell,_xyz_in_Å": "H 174: 0.00 0.00 0.00; O 113: 0.39 -0.44 0.79; O 135: -0.13 0.46 -1.75; Ga 54: -0.58 2.13 -1.10; O 132: 0.22 2.44 0.51; In 8: 1.42 -2.07 -0.29; In 2: 1.40 1.13 1.79; Zn 65: -1.43 -1.75 1.51; O 161: -2.68 -0.22 1.19; O 148: -2.37 1.80 -0.96; O 110: 0.03 -3.03 1.03; O 126: 2.90 -0.80 -1.19; In 35: 1.69 0.24 -2.79; O 136: 1.08 -1.85 -2.63; In 30: -1.75 0.00 -3.00; Ga 49: -3.63 0.41 -0.37; O 96: 3.02 2.02 0.84; O 87: -3.23 -0.71 -1.79; O 137: 2.74 1.86 -2.10", "about_this_form": ["A wider search in r²SCAN has since found a lower form at this site and charge."], "nuclei": [{"nucleus": "²H of atom 174", "is": "a hydroxyl's H", "neighbours_(and_how_many_O_each_metal_has)": "nearest O at 0.984 and 1.81 Å; its O has In at 2.12 Å (5 O), In at 2.21 Å (6 O), Zn at 2.36 Å (5 O)", "C_Q_MHz": {"r²SCAN": 0.238, "LAK": 0.237, "HSE06": 0.239}, "η": {"r²SCAN": 0.06, "LAK": 0.07, "HSE06": 0.06}}, {"nucleus": "¹⁷O of atom 113", "is": "a hydroxyl's O", "neighbours_(and_how_many_O_each_metal_has)": "In at 2.12 Å (5 O), In at 2.21 Å (6 O), Zn at 2.36 Å (5 O); H at 0.984 Å", "from_the_defect_Å": 0.98, "in_the_perfect_film": "Zn at 1.96 Å (4 O), In at 2.02 Å (5 O), In at 2.12 Å (6 O)", "moved_from_there_Å": 0.24, "in_the_perfect_film_in_r²SCAN": {"C_Q_MHz": 5.9, "η": 0.46}, "C_Q_MHz": {"r²SCAN": -4.76, "LAK": -5.03, "HSE06": -4.76}, "η": {"r²SCAN": 0.62, "LAK": 0.53, "HSE06": 0.68}}, {"nucleus": "¹¹⁵In of atom 2", "is": "the most changed metal within 4 Å", "neighbours": "O at 2.04, 2.07, 2.12, 2.17 and 2.18 Å; nearest metal Zn at 2.98 Å", "from_the_defect_Å": 2.54, "in_the_perfect_film": "O at 2.02, 2.06, 2.09, 2.17 and 2.25 Å; nearest metal Zn at 2.99 Å", "moved_from_there_Å": 0.08, "in_the_perfect_film_in_r²SCAN": {"C_Q_MHz": -200, "η": 0.06}, "C_Q_MHz": {"r²SCAN": -79, "LAK": -79, "HSE06": -83}, "η": {"r²SCAN": 0.67, "LAK": 0.66, "HSE06": 0.65}}], "other_atoms_within_4_Å": {"columns": "the atom (and its neighbours), its distance from the defect in Å, C_Q in MHz in the perfect film in r²SCAN, the same here in r²SCAN, LAK and HSE06, and η here in r²SCAN", "rows": ["O 135 (In2Ga) 1.81 3.84 2.39 2.16 2.57 0.81", "Ga 54 (4 O) 2.46 -12.9 9.4 9.5 9.7 0.73", "O 132 (InGaZn2) 2.50 3.13 3.07 2.87 3.19 0.95", "In 8 (6 O) 2.53 281 211 208 222 0.64", "Zn 65 (5 O, was 4 O) 2.72 46.8 25.0 25.6 25.2 0.94", "O 161 (In2GaZn) 2.94 2.77 2.95 -2.82 3.00 0.98", "O 148 (InGa2) 3.12 4.29 4.37 4.06 4.59 0.91", "O 110 (In3Zn) 3.20 1.50 -1.31 -1.28 -1.32 0.47", "O 126 (In4) 3.24 2.48 2.40 2.27 2.51 0.66", "In 35 (6 O) 3.27 -133 -138 -137 -146 0.09", "O 136 (In4) 3.40 -2.63 -2.28 2.14 -2.46 0.95", "In 30 (4 O) 3.48 -129 -145 -143 -151 0.95", "Ga 49 (5 O) 3.67 -12.1 -13.9 -13.9 -14.4 0.20", "O 96 (In3Zn) 3.73 3.04 2.98 2.82 3.16 0.88", "O 87 (In2Ga) 3.76 4.46 4.56 4.12 4.86 0.10", "O 137 (In3) 3.92 5.10 5.17 4.70 5.50 0.54"]}, "run_times": ["r²SCAN ground state, with core levels and field gradients, in VASP, 2 runs (174 to 175 atoms): 924 to 1,180 s each on 16 vCPUs (AMD EPYC).", "LAK ground state, with core levels and field gradients, in VASP (175 atoms): 556 s on 16 vCPUs (AMD EPYC).", "HSE06 ground state, with core levels and field gradients, in VASP (175 atoms): 2,048 s on 16 vCPUs (Intel Xeon)."]}